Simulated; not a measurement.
{"formula": "Sc6Ni5Ge", "space_group": "Immm", "property": "orbital make-up of the electronic states", "method": {"name": "r²SCAN, with Löwdin's projections of the states", "program": "our DFT code", "known_error": "In our tests on 61 crystals, our DFT code and VASP agreed within 0.05 eV on a centre and 1 point on a share nine times in ten, but another choice of orbitals often changes a share by 10 to 60% of itself, and typically moves a centre by 0.1 eV, or by 0.3 for an early metal's d and 0.7 for a metal's p."}, "notes": ["Our DFT code projects the states on free atoms' orbitals, made orthogonal by Löwdin's method, and our own script averages over energy, so counts and shares are approximate.", "A shell's centre is the mean energy of the middle 80% of its filled states, over all its element's atoms, and its marks are the means around their 10% and 90% points. Its count includes its share of the bonds, so a formally empty shell has one too.", "Energies are from the Fermi level, and states are counted down to −12 eV, or −17 for Sc 3d, Ge 4s and Ge 4p. A shell may have gaps between its marks, so its centre is a mean and needn't be a level. Weight in a distant band can pull a mark far out, and the centre too.", "Densities of states are of both spins, and are converged to about 5%, except beside narrow peaks and in dips. Those at the Fermi level are averaged over about 0.1 eV, so beside a steep edge they take in its tail.", "The rest of the states lies in shells that aren't named, such as most elements' outer s, or in no orbital, as between the atoms. Most metals' empty p shells aren't projected on, so their neighbours' counts and shares take in part of that weight.", "The d shell of Sc is wide enough to take in part of the neighbours' states, so its weight in the filled states and at the Fermi level can be too high."], "structure": {"cell": {"a": 4.475, "b": 6.415, "c": 13.457}, "sites": [["Sc", "4g", 0, 0.2393, 0], ["Sc", "8l", 0, 0.2547, 0.3296], ["Ni", "2b", 0, 0.5, 0.5], ["Ni", "4i", 0, 0, 0.1665], ["Ni", "4j", 0.5, 0, 0.3352], ["Ge", "2c", 0.5, 0.5, 0]], "relaxed_in": "r²SCAN", "starting_structure": "a calculated one from the Alexandria database"}, "values": {"filled_shells": {"Sc 3d": {"electrons_per_atom": 1.9, "centre_eV": -2.18, "lower_mark_eV": -4.0, "upper_mark_eV": -0.4}, "Ni 3d": {"electrons_per_atom": 8.9, "centre_eV": -2.01, "lower_mark_eV": -2.8, "upper_mark_eV": -1.1}, "Ge 4s": {"electrons_per_atom": 1.4, "centre_eV": -9.09, "lower_mark_eV": -9.6, "upper_mark_eV": -5.1}, "Ge 4p": {"electrons_per_atom": 3.4, "centre_eV": -3.01, "lower_mark_eV": -4.9, "upper_mark_eV": -0.8}}, "states_at_the_fermi_level_per_eV_per_atom": 0.67, "mean_states_per_eV_per_atom_in_ranges_from_the_fermi_level": {"−1.5 to 0 eV": 0.66, "−0.3 to 0 eV": 0.69, "0 to 0.3 eV": 0.59, "0 to 1.5 eV": 0.85}, "shares_at_the_fermi_level_percent": {"Sc 3d": 41, "Ni 3d": 33, "Ge 4p": 5, "the rest": 22}, "states_at_the_fermi_level_per_eV_per_atom_of_its_element": {"Sc 3d": 0.55, "Ni 3d": 0.52, "Ge 4s": 0.027, "Ge 4p": 0.37}}, "ground_state": {"method": "r²SCAN", "program": "our DFT code", "energy_above_hull_meV_per_atom": 57, "magnetic_order": "none"}, "notes_on_the_results": {"notes": ["Within 1.5 eV of the Fermi level the density of states, per eV and atom and averaged over about 0.1 eV, is highest (1.46) at +1.10 eV. It stays above half of that from +0.63 to +1.28 eV. Within 1.5 eV of the Fermi level it is lowest (0.47) at +1.35 eV."]}, "run_times": {"this_property": ["Our DFT code, r²SCAN single point with density of states (12 atoms, 9×9×9 k-mesh, 16×16×16 k-mesh for the density of states): 2.0 min on 16 vCPUs (Intel Xeon)."]}}